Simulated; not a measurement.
{"formula": "WO3", "space_group": "P-1", "property": "thermal expansion", "method": {"name": "the quasi-harmonic approximation to first order (Grüneisen's relation), by finite displacements in r²SCAN", "program": "The DFT code for the forces and stresses, with our own scripts for the phonons and their sums", "known_error": "In our test of r²SCAN on 31 insulators without moments, mostly simple and all bonded in three dimensions, which left out unsettled results, the mean coefficient near 300 K was typically 9% from the measured one, and nine in ten were within 20%."}, "notes": ["Wavevectors q are in the reciprocal axes of the conventional cell.", "The values leave out spin–orbit coupling.", "The remaining notes are on the crystal's structure and ground state.", "The gap in r²SCAN is typically 20 to 30% too narrow, by our tests."], "values": {"mean_linear_expansion_at_300_K_1e-6_per_K": null}, "structure": {"cell": {"a": 7.361, "b": 7.525, "c": 7.734, "alpha": 89.02, "beta": 89.31, "gamma": 89.33}, "sites": [["W", "2i", 0.2429, 0.022, 0.284], ["W", "2i", 0.2488, 0.5244, 0.2167], ["W", "2i", 0.2514, 0.5292, 0.7192], ["W", "2i", 0.257, 0.0267, 0.7815], ["O", "2i", -0.0001, 0.9667, 0.2828], ["O", "2i", 0.0019, 0.4663, 0.7805], ["O", "2i", 0.2178, 0.5351, 0.4947], ["O", "2i", 0.2154, 0.0342, 1.0052], ["O", "2i", 0.2169, 0.2586, 0.276], ["O", "2i", 0.214, 0.7588, 0.7693], ["O", "2i", 0.2855, 0.7589, 0.2246], ["O", "2i", 0.2835, 0.2585, 0.731], ["O", "2i", 0.2823, 0.488, 0.9947], ["O", "2i", 0.2843, 0.9871, 0.5054], ["O", "2i", 0.4979, 0.4655, 0.282], ["O", "2i", 0.4996, 0.0331, 0.2153]], "relaxed_in": "r²SCAN", "starting_structure": "a measured one from the Crystallography Open Database"}, "ground_state": {"method": "r²SCAN", "program": "dft", "energy_above_hull_meV_per_atom": 0, "magnetic_order": "none"}, "notes_on_the_results": {"notes": ["The expansion isn't settled, since at the wavevectors that were sampled some modes change so steeply with strain that by 300 K the terms which this first-order theory leaves out are large. The mode most at fault lies at 116 cm⁻¹, with 86% of its kinetic energy on O, and has a Grüneisen parameter of 4.9. Taken at face value it gives a mean linear coefficient of 10.1 × 10⁻⁶/K. The numbers that follow may be far off, and aren't counted as results. The phonons are frozen waves at one special wavevector, in a supercell of 64 atoms, with the crystal pulled and pushed by up to 0.8%. The wavevectors were chosen from the lattice alone, since none of the learned potentials could guide the choice.", "At 300 K the mean linear coefficient is 10.1 × 10⁻⁶/K: 6.4 along a, 8.2 along b and 15.4 along c. That is for the cell about which the crystal was pulled, since its energy at 0 K has no minimum near enough to be trusted. There the modes' mean Grüneisen parameter is 0.53, and the bulk modulus 39.2 GPa by Reuss's bound.", "The calculated modes' frequencies follow, in cm⁻¹ in the cell about which the crystal was pulled, with each one's Grüneisen parameter under an even pressure in brackets. At q = (0, 0, 1/2): 44 (0.65), 45 (0.52), 51 (−0.14), 52 (−0.11), 55 (0.19), 55 (0.23), 93 (−1.73), 93 (−1.66), 105 (0.00), 106 (0.02), 116 (4.91), 117 (4.90), 129 (0.68), 129 (0.57), 131 (0.19), 131 (0.25), 153 (0.99), 154 (1.47), 160 (0.96), 165 (0.69), 170 (0.93), 171 (0.62), 186 (1.14), 189 (1.56), 194 (1.39), 201 (2.25), 208 (1.06), 211 (0.96), 218 (0.44), 224 (0.63), 229 (−0.68), 231 (−0.28), 241 (−0.61), 242 (−0.09), 257 (−0.26), 261 (0.14), 271 (1.36), 272 (0.91), 282 (0.27), 284 (−0.21), 286 (0.64), 291 (0.23), 292 (0.35), 296 (0.93), 310 (0.17), 312 (0.28), 327 (−0.19), 327 (0.04), 336 (0.27), 340 (0.08), 342 (0.43), 343 (0.38), 348 (0.42), 349 (0.74), 350 (0.33), 353 (0.61), 367 (1.22), 368 (1.18), 389 (0.76), 392 (0.78), 396 (0.77), 400 (0.57), 404 (0.31), 406 (0.59), 417 (0.57), 417 (0.58), 423 (0.52), 424 (0.60), 437 (0.39), 439 (0.49), 457 (0.31), 457 (0.35), 578 (0.74), 578 (0.73), 601 (0.50), 601 (0.51), 704 (−0.51), 706 (−0.51), 717 (−0.34), 718 (−0.34), 755 (0.14), 755 (0.17), 810 (0.26), 811 (0.28), 844 (0.04), 844 (0.02), 845 (0.07), 846 (0.06), 1007 (0.18), 1007 (0.17), 2 × 1021 (0.07), 1030 (0.05), 1030 (0.06), 1061 (0.04), 1061 (0.05).", "In DFT the crystal has no imaginary mode at the wavevectors that were calculated for these numbers, at the volume that it has at rest. But in the learned potentials PET-OMAD, PET-MAD and PET-OMat, which relax the structure in place of DFT, the crystal has imaginary modes of 54i and 69i cm⁻¹ at rest or under a slight strain in PET-OMAD and PET-MAD, and doesn't keep its structure in PET-OMat. None of the distortions that DFT tried, which a separate search in learned potentials chose and which were frozen in with nothing relaxed, lowers its energy by as much as 0.3 meV per atom. If it has a very soft mode after all, so few wavevectors miss what that adds. Left out are defects, melting and other changes of phase, and any anharmonicity beyond the modes' shift with strain.", "A separate calculation of its harmonic spectrum, by frozen waves, found no imaginary mode at its own wavevectors."]}, "run_times": {"this_property": ["The learned potential PET-OMAD, relaxation, and quasi-harmonic phonons in supercells (32-atom unit cell): 9.6 min on 16 vCPUs (AMD EPYC).", "The learned potential PET-MAD, relaxation, and quasi-harmonic phonons in supercells (32-atom unit cell): 9.4 min on 16 vCPUs (AMD EPYC).", "The learned potential PET-OMat, relaxation (32 atoms): 28 s on 16 vCPUs (AMD EPYC).", "The learned potential PET-MAD, search for soft phonons and shears in small supercells, with nothing relaxed (32-atom unit cell, 8 irreducible q-points): 3.2 min on 4 vCPUs (AMD EPYC).", "The learned potential PET-OMat, search for soft phonons and shears in small supercells, with nothing relaxed (32-atom unit cell, 8 irreducible q-points): 2.6 min on 4 vCPUs (AMD EPYC).", "r²SCAN single point, 735 runs: from 6 s (32 atoms, 48 k-points) to 93 s (64 atoms, 24 k-points) on 16 vCPUs, summing to 5.7 h.", "Together these used 96 vCPU-hours."]}}